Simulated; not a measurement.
{"formula": "Cr2AlC", "space_group": "P6_3/mmc", "property": "pair of antisites", "of": {"defect": "Al and Cr on each other's sites", "charge": 0}, "method": {"name": "r²SCAN supercell, relaxed in a fixed cell", "program": "dft", "known_error": "It wasn't checked against measurement; in seven tests a larger cell changed it by up to 0.34 eV, and may change it by more where the two atoms aren't neighbours or leave their sites."}, "notes": ["Two nearby atoms of unlike elements, from among Al and Cr, were exchanged in an antiferromagnetic supercell of 96 atoms that repeats every 9.9 Å, and all atoms were relaxed in the fixed cell.", "The remaining notes are on the crystal's structure and ground state.", "r²SCAN can give a metal moments that are too large, or that the real one lacks, and can choose the wrong order."], "caution": "The crystal's structure or ground state is in some doubt; see the notes after the results.", "values": {"energy_to_exchange_two_nearby_atoms_eV": 1.6}, "structure": {"cell": {"a": 2.852, "c": 12.795}, "sites": [["Cr", "4f", "1/3", "2/3", 0.5857], ["Al", "2c", "1/3", "2/3", 0.25], ["C", "2a", 0, 0, 0]], "relaxed_in": "r²SCAN", "starting_structure": "a calculated one from the Materials Project"}, "ground_state": {"method": "r²SCAN", "program": "dft", "energy_above_hull_meV_per_atom": 0, "magnetic_order": "antiferromagnetic"}, "notes_on_the_results": {"notes": ["The cheapest pair is Al–Cr (2.66 Å), whose exchange takes 1.60 eV.", "The mean distance to the atoms that were nearest to each site goes from 2.76 to 2.75 Å with Cr on Al's site and from 1.98 to 2.06 Å with Al on Cr's site.", "The exchanged atoms' moments: Cr +3.1 μB, against +1.3 on its own site. Each is counted in a sphere whose size follows the atom's shortest bond, so part of a change can come from that. It has a net moment of 1.12 μB.", "A learned potential (PET-OMat) gave DFT its first guesses, and found no other low minimum by pushing the atoms around this pair, leaving aside any in which it goes back. Also relaxed: Al–Cr (2.68 Å), 0.03 eV higher.", "The remaining notes are on the crystal's structure and ground state.", "In its magnetic order, a distortion strains the crystal by up to 0.2% and shifts atoms by up to 0.04 Å, which is averaged out in the structure that is given."]}, "run_times": {"this_property": ["The learned potential PET-OMat, relaxations of a supercell with an antisite pair (96 atoms, 2 defect positions): 27 s on 16 vCPUs (Intel Xeon).", "r²SCAN relaxation in a fixed cell, 4 runs (96 atoms, 16 k-points, spin-polarised): from 20 min (4 steps) to 31 min (5 steps) on 16 vCPUs, summing to 1.7 h.", "r²SCAN single point, 3 runs (spin-polarised): from 1.9 min (16 atoms, 864 k-points) to 22 min (96 atoms, 16 k-points) on 16 vCPUs, summing to 32 min.", "r²SCAN single point (16 atoms, 96 k-points, spin-polarised): 24 s on 4 vCPUs (AMD EPYC).", "r²SCAN single point, 2 runs (96 atoms, 144 k-points, spin-polarised): 30 min to 1.8 h each on 32 vCPUs.", "Together these used 109 vCPU-hours.", "Its runs, timed or not, include those on the perfect crystal."]}}